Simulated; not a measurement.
{"film": "amorphous In–Zn oxide (In:Zn = 2:1)", "defect": "one added H", "method": "Plane-wave PAW DFT in VASP 6.6.1, with the potentials In_d, Ga_d_GW, Zn, O and H, at 450 eV, in a periodic amorphous cell of about 72 metal atoms, made self-consistent at the one k-point (¼, ¼, ¼). Each run begins with a rough one in PBEsol, which in a charged cell gives a BRMIX warning, as it starts from neutral atoms. Every run is a single point at a structure that r²SCAN relaxed in our DFT code, in a cell that a learned potential had quenched. A defect's structure is a minimum from a search about one site. It needn't be the lowest there, nor its charge the stable one. The cell has one defect for about 100 O, and a uniform background cancels any charge. Its O are matched to the perfect film's by the least movement, which also names any vacant site, and a distance from the defect is from the nearest of that site and its H. r²SCAN and LAK are meta-GGAs, and HSE06 is a screened hybrid. A quadrupole coupling, as NMR sees it, is C_Q = eQV_zz/h, where V_zz is the largest principal value in size of the electric field gradient at the nucleus, with the atoms at rest and no spin. η is that tensor's asymmetry, from 0 to 1, and near 1 the sign of C_Q means little. Q is 2.85783 for ²H, −25.58 for ¹⁷O, 772 for ¹¹⁵In, 107 for ⁷¹Ga and 122 for ⁶⁷Zn, in mb (Pyykkö, Mol. Phys. 116, 1328, 2018), the last good to 8%. The cores are frozen, so their polarisation is left out. The atoms described are any H, any hydroxyl's O, the nearest metal to any H on metal and, where electrons are trapped, the nearby metal or pair of metals whose spheres gain most s electrons in r²SCAN. Beside an H, those must also match the metals that hold the electrons in our DFT code. If that leaves no O or no metal, the most changed one is added, which is that within 4 Å whose 1s level the defect moves most, up or down. In, Ga and Zn count as bonded to O within 2.65, 2.35 and 2.5 Å, and to H within 2.45, 2.2 and 2.25, and H to O within 1.3.", "film's_making": "The film is modelled by 8 cubic, periodic and stoichiometric cells of 168 atoms, with no surface and no hydrogen of their own. A learned potential cooled each from a melt, at 30 K/ps from 1,900 to 700 K, at no pressure. Most compositions were cooled more slowly, but those like this one then tend to crystallise. r²SCAN relaxed the cells to zero pressure, though a cube keeps a shear stress of about 1 GPa, and aged them: it put a vacancy (neutral, and +2) or a proton at each O, or a hydride beside each metal atom, relaxed, undid that and relaxed again, and kept any form that was over 0.04 eV lower with no O–O or metal–metal bond. A wider search can still find lower ones. A sputtered or ALD film isn't made so, and its structure may differ.", "known_errors": "Against PySCF's r²SCAN with all electrons in 11 small molecules, the gradients at In, Ga and Zn were on average 10 to 12% too small with the usual potentials, and 2 to 4% with semicore ones, which free the next s and p shells. With either they were about 4% too small at O, and 3% too large at H. In four cells of amorphous InGaZnO₄, semicore potentials raised In's by 10%, Ga's by 9% and Zn's by 4%. No value here is corrected for that. In five defects' cells with the usual potentials, a cutoff of 600 eV or four k-points moved an element's in r²SCAN by under 1% on average. No larger cell was tried, and no second code has repeated a film.", "lab_check": "Against seven measured couplings of Zn, Ga and O in crystalline oxides and hydroxides, r²SCAN's median miss was 20%, which misses our bar of 15%, LAK's 20% and HSE06's 18%. r²SCAN's were 20 to 26% too small at three Ga, 43% at the one Zn, and up to 17% too large at three O. With semicore potentials, which we tried afterwards, its median miss was 18%. We found none at In or H, or in a film.", "series": "Quadrupole couplings: added H atoms in amorphous In–Zn oxide (In:Zn = 2:1)", "cell": {"name": "cell 8, site 97", "atoms_with_no_defect": "In48 Zn24 O96", "side_Å": 13.08, "film's_density_g/cm³": 6.48}, "charge": "−1", "hydrogen_is": "a hydroxyl", "atoms_within_4_Å_of_the_defect_or_described_below,_by_their_numbers_in_this_cell,_xyz_in_Å": "H 168: 0.00 0.00 0.00; O 164: 0.29 0.81 -0.44; O 97: 0.49 -1.38 1.51; Zn 49: 2.14 1.02 -0.06; O 103: -2.09 -1.49 -0.41; Zn 68: -0.47 2.59 0.56; Zn 70: -0.70 -1.89 -1.85; In 32: 1.73 -2.18 0.00; In 25: -0.06 0.11 2.87; Zn 63: -0.83 1.46 -2.34; O 156: -1.98 2.04 -0.75; In 17: -2.92 0.46 0.27; O 121: 0.60 1.99 2.20; O 101: 2.73 -0.63 -1.15; O 160: -2.08 0.31 2.25; O 79: -0.37 -0.34 -3.04; Zn 48: 1.56 -0.53 -2.78; O 74: 3.10 0.74 1.67; O 88: 0.88 3.62 -0.39", "about_this_form": ["In r²SCAN this form's highest filled level lies over the conduction edge or within 0.3 eV of it, so in a larger cell the band may take its electrons.", "Its H is bonded as at charge +1, and metals nearby trap the two further electrons. Except in Ga-rich films with no In, such forms nearly always lie over their site's form at +1 in HSE06, even with the Fermi level at the conduction edge.", "The film doesn't go back once this defect is undone, so its changes include a lasting rearrangement."], "nuclei": [{"nucleus": "²H of atom 168", "is": "a hydroxyl's H", "neighbours_(and_how_many_O_each_metal_has)": "nearest O at 0.972 and 2.11 Å; its O has Zn at 1.90 Å (4 O), Zn at 2.18 Å (5 O), Zn at 2.30 Å (5 O)", "C_Q_MHz": {"r²SCAN": 0.276, "LAK": 0.276, "HSE06": 0.278}, "η": {"r²SCAN": 0.03, "LAK": 0.03, "HSE06": 0.03}}, {"nucleus": "¹⁷O of atom 164", "is": "a hydroxyl's O", "neighbours_(and_how_many_O_each_metal_has)": "Zn at 1.90 Å (4 O), Zn at 2.18 Å (5 O), Zn at 2.30 Å (5 O); H at 0.972 Å", "from_the_defect_Å": 0.97, "in_the_perfect_film": "Zn at 1.90 Å (4 O), In at 2.05 Å (5 O), In at 2.13 Å (5 O), Zn at 2.46 Å (5 O)", "moved_from_there_Å": 3.57, "in_the_perfect_film_in_r²SCAN": {"C_Q_MHz": 3.21, "η": 0.5}, "C_Q_MHz": {"r²SCAN": -6.71, "LAK": -7.06, "HSE06": -6.75}, "η": {"r²SCAN": 0.44, "LAK": 0.4, "HSE06": 0.44}}, {"nucleus": "¹¹⁵In of atom 32", "is": "a metal with a share of the trapped electrons", "neighbours": "O at 2.11, 2.12, 2.18 and 2.28 Å; nearest metal Zn at 3.07 Å", "from_the_defect_Å": 2.79, "in_the_perfect_film": "O at 2.05, 2.05, 2.06, 2.18 and 2.34 Å; nearest metal Zn at 3.27 Å", "moved_from_there_Å": 0.25, "s_electrons_gained_in_r²SCAN": 0.05, "in_the_perfect_film_in_r²SCAN": {"C_Q_MHz": -247, "η": 0.67}, "C_Q_MHz": {"r²SCAN": 179, "LAK": 184, "HSE06": 192}, "η": {"r²SCAN": 0.56, "LAK": 0.6, "HSE06": 0.57}}], "other_atoms_within_4_Å": {"columns": "the atom (and its neighbours), its distance from the defect in Å, C_Q in MHz in the perfect film in r²SCAN, the same here in r²SCAN, LAK and HSE06, and η here in r²SCAN", "rows": ["O 97 (In3) 2.11 4.49 4.75 4.34 5.04 0.47", "Zn 49 (4 O) 2.37 -23.2 -23.0 -23.2 -23.7 0.32", "O 103 (In2Zn2) 2.60 -2.30 -2.57 -2.45 -2.69 0.68", "Zn 68 (5 O, was 4 O) 2.69 15.2 9.0 9.3 9.0 0.55", "Zn 70 (3 O, was 4 O) 2.74 21.0 11.7 12.5 12.6 0.81", "In 25 (6 O) 2.87 143 100 99 104 0.75", "Zn 63 (5 O, was 4 O) 2.88 21.4 17.2 17.7 17.6 0.34", "O 156 (In2Zn2) 2.94 2.74 -3.04 -2.87 -3.27 0.52", "In 17 (5 O) 2.97 76 -63 -62 -66 0.46", "O 121 (In2Zn, was In2Zn2) 3.03 -2.49 5.21 4.89 5.44 0.06", "O 101 (In2Zn2) 3.03 1.94 -3.12 -2.81 -3.29 0.47", "O 160 (In3Zn) 3.08 2.57 2.70 2.54 2.82 0.30", "O 79 (Zn4) 3.08 1.75 -2.49 -2.38 -2.48 0.86", "Zn 48 (4 O, was 5 O) 3.23 -10.8 -16.3 -16.7 -17.2 0.30", "O 74 (In3Zn) 3.60 -2.28 2.16 2.04 2.21 0.94", "O 88 (In2Zn) 3.75 3.95 5.12 4.66 5.41 0.58"]}, "run_times": ["r²SCAN ground state, with core levels and field gradients, in VASP, 2 runs (168 to 169 atoms): 753 to 866 s each on 16 vCPUs (AMD EPYC).", "LAK ground state, with core levels and field gradients, in VASP (169 atoms): 827 s on 16 vCPUs (AMD EPYC).", "HSE06 ground state, with core levels and field gradients, in VASP (169 atoms): 3,051 s on 16 vCPUs (AMD EPYC)."]}